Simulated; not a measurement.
{"series": "Crystals of M2(iPr-amd)4 (iPr-amd is CC(C)N=C(C)[N-]C(C)C)", "what_changes": "the metal M, or the crystal's form", "about": "These values are gathered from the members' own records, and the series may have further members that aren't given here. A pair of members is compared in the methods that have both. The methods disagree on it if two put it in opposite orders, each by more than any stated margin, and it's otherwise too close to tell if one is within that margin. Signs are counted likewise. A percentage is null where the mean size is within the margin. Agreement between methods doesn't show that they're right.", "quantities": [{"quantity": "the static energy of sublimation, in kJ/mol", "methods_and_checks": ["Plane-wave PAW DFT in VASP 6.6.1, at 520 eV, without spin–orbit coupling. rev-vdW-DF2 relaxed the crystal, with its cell and in its starting symmetry unless a mode at Γ proved clearly unstable, and the free molecule. r²SCAN-D4, r²SCAN+rVV10 and, in all but the dearest crystals, PBE0-D4 are single points on those structures. The compound is taken to stay this crystal and to evaporate whole: melting, other crystal forms, the loss of a ligand and decomposition weren't calculated, so a value doesn't show that it can be sublimed. In a check against measurements, rev-vdW-DF2 met our marks for enthalpies and temperatures, but missed our mark for changes between like compounds. They're mostly halides, carbonyls, cyclopentadienyls and β-diketonates, with no amide or alkoxide. Some vibrations, single points and gases' shapes were redone after its first scores. On 69 measured crystals the enthalpy's mean error was 13% in rev-vdW-DF2, 13% in r²SCAN-D4, 19% in r²SCAN+rVV10 and 11% in PBE0-D4, with biases of +8%, +3%, +17% and +3%. Part of that is the measurements', as two of one compound differ by 13% on average, in the 39 that have several. In rev-vdW-DF2 the change between 92 like pairs was off by 14 kJ/mol (81% of its mean size), with the right sign in 40 of the 53 changes of 10 kJ/mol or more. On 29, the kelvins at which a measured pressure is reached were off by 8%, 12%, 8% and 12%, in that order of methods, and the pressures by a mean 1.0, 1.6, 1.0 and 1.7 powers of ten. For the 16 metal-organics, hypothetical packings included, log10 of the calculated pressure over the measured one averaged +1.2, +1.9, +0.1 and +2.4, and 9 M(acac)3's entropies of sublimation were 12 to 20% too high, which r²SCAN+rVV10's high enthalpies offset. Hypothetical packings were off by 24% in 25 enthalpies and 15% in 6 temperatures, in rev-vdW-DF2. The worst temperature, ZrBr4's, was off by -44%."], "members": [{"member": "Mg2(iPr-amd)4 in C2/c, COD 4320669", "rev-vdW-DF2": 174.2, "r²SCAN-D4": 147.3, "r²SCAN+rVV10": 176.6, "PBE0-D4": 136.2}, {"member": "Fe2(iPr-amd)4 in C2/c, COD 4312580", "note": "The crystal has no energy in PBE0-D4, whose run failed.", "rev-vdW-DF2": 175.6, "r²SCAN-D4": 148.6, "r²SCAN+rVV10": 178.4}], "agreement": {"margin": 2.0, "all methods": {"on_each_member's_sign": {"agree": 2, "disagree": 0}, "on_each_pair's_order": {"agree": 0, "disagree": 0, "too_close_to_tell": 1}}, "r²SCAN-D4 against rev-vdW-DF2": {"on_each_member's_sign": {"agree": 2, "disagree": 0}, "on_each_pair's_order": {"agree": 0, "disagree": 0, "too_close_to_tell": 1}, "mean_difference": -26.9, "mean_absolute_difference_as_percent_of_the_mean_size": 15.4, "mean_absolute_difference_in_changes_between_members_as_percent_of_their_mean_size": null}, "r²SCAN+rVV10 against rev-vdW-DF2": {"on_each_member's_sign": {"agree": 2, "disagree": 0}, "on_each_pair's_order": {"agree": 0, "disagree": 0, "too_close_to_tell": 1}, "mean_difference": 2.6, "mean_absolute_difference_as_percent_of_the_mean_size": 1.5, "mean_absolute_difference_in_changes_between_members_as_percent_of_their_mean_size": null}}}]}